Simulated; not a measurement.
{"formula": "Sr7In3O2", "space_group": "Cmmm", "property": "surface energy and work function", "of": {"face": "(0 0 1)", "terminations": ["Sr5O2, with Sr2In3 at 2.63 Å beneath it as cut", "Sr2In3, with Sr5O2 at 2.63 Å beneath it as cut"]}, "method": {"name": "r²SCAN on a slab", "program": "dft", "known_error": "In our r²SCAN tests on four faces of Fe and Ni, work functions were 0.25 to 1.0 eV too low, and Fe's mean surface energy matched measurement; other magnets' are untested."}, "notes": ["The slab was started in the crystal's magnetic order, and no other was tried at the face.", "The surface stress is rough: in our test on one face of a metal, it went from 0.8 to 1.9 N/m with the mesh and the thickness.", "The cut breaks 18.5 Sr–In (3.50 to 3.81 Å) and 3.1 Sr–O (2.63 Å) bonds per nm², for the two new faces together.", "The slab's two sides differ, so its energy and stress are their means, and any pair of numbers is in the order of the terminations.", "The slab is bare and stoichiometric. A learned potential (PET-OMat) chose its cut and starting positions, from which r²SCAN relaxed it, with its middle held. A reconstruction may have been missed, and no other thickness was tried."], "caution": "The crystal's structure or ground state is in some doubt; see the notes after the results.", "structure": {"cell": {"a": 5.106, "b": 25.475, "c": 5.268}, "sites": [["Sr", "2a", 0, 0, 0], ["Sr", "4i", 0, 0.2015, 0], ["Sr", "4i", 0, 0.3997, 0], ["Sr", "4j", 0, 0.102, 0.5], ["In", "2c", 0.5, 0, 0.5], ["In", "4j", 0, 0.2919, 0.5], ["O", "4i", 0, 0.103, 0]], "relaxed_in": "r²SCAN", "starting_structure": "a calculated one from the Alexandria database", "slab": {"atoms": 24, "thickness_A": 10.5, "surface_cell": {"a": 5.11, "b": 12.99, "gamma": 101.3}}}, "values": {"mean_surface_energy_J_per_m2": 0.68, "work_function_eV": [2.79, 3.09], "mean_tensile_surface_stress_averaged_over_directions_N_per_m": 0.4, "outer_atoms_move_out_from_slab_middle_A": [{"Sr": {"least": -0.06, "greatest": 0.05}, "O": -0.19}, {"Sr": 0.14, "In": -0.21}]}, "ground_state": {"method": "r²SCAN", "program": "dft", "energy_above_hull_meV_per_atom": 4, "magnetic_order": "ferromagnetic", "kind_of_order_is_decided_in_this_method": false}, "notes_on_the_results": {"notes": ["The remaining notes are on the crystal's structure and ground state.", "The magnetic order is undecided, since no order with opposed spins was tried. DFT often gives a metal weak moments that the real one lacks, so this one's may not be real."]}, "run_times": {"this_property": ["The learned potential PET-OMat, first guess at the structure, which DFT may not use (12 atoms): 11 s on 4 vCPUs (Intel Xeon).", "The learned potential PET-OMat, screening and relaxations of candidate slabs, 3 runs (at most 96 atoms): from 25 s (1 face) to 5.4 min (15 faces) on 16 vCPUs, summing to 9.5 min.", "r²SCAN relaxation in a fixed cell (12 atoms, 56 k-points, spin-polarised, cell with vacuum, 5 steps): 2.5 min on 4 vCPUs (Intel Xeon 6975P-C).", "r²SCAN relaxation in a fixed cell, 2 runs (spin-polarised, cell with vacuum, 5 steps): 2.3 min (24 atoms, 24 k-points) and 5.0 min (36 atoms, 21 k-points) on 16 vCPUs (AMD EPYC).", "r²SCAN relaxation in a fixed cell (72 atoms, 12 k-points, spin-polarised, cell with vacuum, 6 steps): 22 s on one H100 GPU.", "r²SCAN single point (12 atoms, 121 k-points, spin-polarised, cell with vacuum): 2.3 min on 4 vCPUs (Intel Xeon 6975P-C).", "r²SCAN single point, 8 runs (spin-polarised): from 70 s (12 atoms, 715 k-points) to 5.6 min (36 atoms, 55 k-points, cell with vacuum) on 16 vCPUs (AMD EPYC), summing to 17 min.", "r²SCAN single point (72 atoms, 30 k-points, spin-polarised, cell with vacuum): 23 s on one H100 GPU.", "r²SCAN single point (12 atoms, 726 k-points, spin-polarised): 3.1 min on 16 vCPUs (AMD EPYC).", "r²SCAN single point (12 atoms, 726 k-points, spin-polarised): 5 s on one H100 GPU.", "Together these used 10 vCPU-hours and 50 s of an H100.", "These runs were for 4 cuts of its faces together."]}}